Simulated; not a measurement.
{"formula": "Rb3PbNp2O9", "space_group": "P-3m1", "property": "magnetic ground state among collinear orders", "method": {"name": "r²SCAN+U (U = 1 eV on Np)", "program": "dft", "known_error": "Our tests don't give its error for the magnetic order of a compound of Np or Pu, and it can choose the wrong order, or give one to a crystal that really has none."}, "notes": ["The moments are spins alone, and a site's is that within a sphere whose radius is about 0.4 of its atom's shortest bond.", "The values with spin–orbit coupling rest on a further run, with no atom moved and the spins started along c. All the others leave it out. A small change in an actinide's spin doesn't show that the coupling matters little.", "The moments on neptunium are the spins alone, without the orbital moment, which opposes the spin and is usually as large or larger. The real moments on neptunium, and their order, may be quite different, or they may vanish."], "caution": "Some of these results are doubtful; see the notes after them.", "structure": {"cell": {"a": 6.098, "c": 7.494}, "sites": [["Rb", "1a", 0, 0, 0], ["Rb", "2d", "1/3", "2/3", 0.34], ["Pb", "1b", 0, 0, 0.5], ["Np", "2d", "1/3", "2/3", 0.836], ["O", "3e", 0.5, 0, 0], ["O", "6i", 0.1767, 0.8233, 0.6815]], "relaxed_in": "r²SCAN+U (U = 1 eV on Np)", "starting_structure": "a calculated one from the Alexandria database"}, "values": {"magnetic_order": "antiferromagnetic", "kind_of_order_is_decided_in_this_method": true, "net_moment_μB_per_formula_unit": 0.0, "site_moments_μB": {"Pb": [0.11, -0.11], "Np": [1.25, -1.25]}, "with_spin_orbit": {"sizes_of_spin_moments_μB": {"Np": 1.17}}, "without_it_on_the_same_k_points": {"sizes_of_spin_moments_μB": {"Np": 1.25}}, "list_of_orders": [{"order": "the ground state's order (spins opposed in all of the Np–Np pairs at 4.29 Å and none at 6.14 Å)", "energy_meV_per_magnetic_atom": -19.6}, {"order": "parallel spins", "energy_meV_per_magnetic_atom": 0}, {"order": "spins opposed in 2/3 of the Np–Np pairs at 4.29 Å and 2/3 at 6.14 Å", "energy_meV_per_magnetic_atom": 46}, {"order": "spins opposed in 1/3 of the Np–Np pairs at 4.29 Å and 2/3 at 6.14 Å", "energy_meV_per_magnetic_atom": 56}]}, "ground_state": {"method": "r²SCAN+U", "program": "dft", "energy_above_hull_meV_per_atom": 43}, "notes_on_the_results": {"notes": ["By their coarse meshes of k-points, the list's energies can be several meV off.", "Spins are opposed in all of the Np–Np pairs at 4.29 Å and in none at 6.10 Å. The spins form (001) layers 2.5 to 5.0 Å apart, two up and two down. The pairs that O bridges at over 140° are Np–O–Np at 4.29 Å (180°), all opposed.", "This is the lowest state found from nine collinear starts. The list's distances and energies, per Np, are from rougher runs with fewer k-points, on the structure relaxed from parallel spins. With the full k-points, and relaxed only where that promised a gain, this state lies 19.6 meV per Np below parallel spins. Relaxing this order promised next to no gain, so its structure is the one to which the parallel start relaxed. The list leaves out further states, from +71 up.", "The electrons with a U may settle in several states, and this is the lowest that a search found in this cell."]}}